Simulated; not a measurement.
{"formula": "Sc2CrZnC", "space_group": "P4/mmm", "property": "magnetic ground state among collinear orders", "method": {"name": "r²SCAN", "program": "dft", "known_error": "On metals of V to Ni other than oxides and halides in our tests, it told rightly whether a magnet has a net moment or is an antiferromagnet in 82 of 96, made strong magnets' net moments 14% too large on average, and gave moments to 13 of 22 that have no magnetic order. Its competing phases and elements may have used any of our builds. Put on one zero, their energies agreed within 0.13 meV per atom in nine of ten, but about one magnetic run in fifty ended in another state."}, "notes": ["The moments are spins alone, and a site's is that within a sphere whose radius is about 0.4 of its atom's shortest bond.", "Moments that are too large can reverse the polarisation's sign, as they do in iron.", "r²SCAN puts the magnetic metals Cr, Fe and Co too low in energy beside many of their compounds, so one that has been made can seem unstable, most of all where that element is among its competing phases.", "In our tests r²SCAN made most magnetic metals' net moments too large, a few by over half. A weak moment can be several times too large, and even a large one may not be real."], "caution": "Some of these results are doubtful; see the notes after them.", "structure": {"cell": {"a": 4.556, "c": 3.87}, "sites": [["Sc", "2e", 0, 0.5, 0.5], ["Cr", "1a", 0, 0, 0], ["Zn", "1c", 0.5, 0.5, 0], ["C", "1b", 0, 0, 0.5]], "relaxed_in": "r²SCAN", "starting_structure": "a calculated one from the Alexandria database"}, "values": {"magnetic_order": "ferromagnetic", "kind_of_order_is_decided_in_this_method": true, "net_moment_μB_per_formula_unit": 2.25, "magnetisation_T": 0.33, "site_moments_μB": {"Sc": -0.06, "Cr": 2.2, "Zn": -0.13, "C": -0.18}, "spin_polarisation_at_fermi_level_percent": -9, "list_of_orders": [{"order": "parallel spins", "energy_meV_per_magnetic_atom": 0}, {"order": "spins opposed in half of the Cr–Cr pairs at 3.87 Å and none at 4.56 Å", "energy_meV_per_magnetic_atom": 49}, {"order": "spins opposed in all of the Cr–Cr pairs at 3.87 Å and all at 4.56 Å", "energy_meV_per_magnetic_atom": 95}, {"order": "spins opposed in none of the Cr–Cr pairs at 3.87 Å and all at 4.56 Å", "energy_meV_per_magnetic_atom": 96}]}, "ground_state": {"method": "r²SCAN", "program": "dft", "energy_above_hull_meV_per_atom": 66}, "notes_on_the_results": {"notes": ["By their coarse meshes of k-points, the list's energies can be several meV off.", "The polarisation is averaged over about 0.1 eV, and is negative since it favours the minority spin.", "This is the lowest state found from eight collinear starts. The list's distances and energies, per Cr, are from rougher runs with fewer k-points, on the structure relaxed from parallel spins. With the two compared states relaxed and with the full k-points, the best other state of short period (spins opposed in all of the pairs at 3.87 Å and half at 4.56 Å) lies 64 meV per Cr higher. An order that turns over less often, as with two layers up and two down, or unevenly, as with one spin in four, lies closer to parallel spins, at +40 meV per Cr with the full k-points, but isn't counted as the best other state. The list leaves out further states, from +118 up.", "The best other state, which lay at +118 meV per Cr in the rougher runs, has relaxed into a structure that differs from the ground state's by a strain of up to 2.6%. A start with parallel spins that is relaxed from there reaches no clearly lower form."]}}